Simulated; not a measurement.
{"formula": "Li2WO3(TeO3)", "space_group": "P2_1/c", "property": "relaxed structure and ground state", "method": {"name": "PBE", "program": "VASP 6.6.1", "in_general": "The crystal is relaxed with density functional theory in VASP, a plane-wave PAW code, using PBE, a GGA functional, with spin. DFT starts from a learned potential's guess (PET-MAD or PET-OMat) where that lies near the starting structure, and from the starting structure too where the guess goes far. A few collinear magnetic orders are tried wherever a moment survives, and the relaxation keeps the starting symmetry unless such an order lowers it. All this is at 0 K, for perfectly ordered crystals, without zero-point energy, spin–orbit coupling, a Hubbard U or long-range dispersion forces. VASP gives the energies, forces and stresses, and our own optimiser moves the atoms and the cell, with the stress corrected for the finite cutoff."}, "structure": {"cell": {"a": 5.43, "b": 13.26, "c": 8.617, "beta": 124.99}, "sites": [["Li", "4e", 0.0444, 0.0633, 0.2418], ["Li", "4e", 0.2666, 0.1425, 0.0238], ["W", "4e", 0.4759, 0.0949, 0.7562], ["Te", "4e", 0.1777, 0.7076, 0.9276], ["O", "4e", 0.1555, 0.0594, 0.7598], ["O", "4e", 0.1903, 0.6938, 0.7043], ["O", "4e", 0.2285, 0.2497, 0.6956], ["O", "4e", 0.3082, 0.0183, 0.1632], ["O", "4e", 0.3176, 0.0947, 0.5097], ["O", "4e", 0.3254, 0.6545, 0.4631]], "relaxed_in": "PBE", "starting_structure": "a measured one from the Crystallography Open Database", "before_relaxation": {"space_group": "P2_1/c", "cell": {"a": 5.395, "b": 12.944, "c": 8.527, "beta": 124.87}, "sites": [["Li", "4e", 0.043, 0.068, 0.2361], ["Li", "4e", 0.265, 0.146, 0.0212], ["W", "4e", 0.4721, 0.0929, 0.7549], ["Te", "4e", 0.1828, 0.7042, 0.9321], ["O", "4e", 0.1566, 0.0557, 0.7604], ["O", "4e", 0.1961, 0.6929, 0.7114], ["O", "4e", 0.2197, 0.2482, 0.6932], ["O", "4e", 0.3086, 0.0201, 0.1636], ["O", "4e", 0.3123, 0.0929, 0.5081], ["O", "4e", 0.331, 0.6574, 0.4691]]}}, "values": {"volume_Å3_per_atom": 12.71, "density_g_per_cm3": 5.51, "formation_energy_eV_per_atom": -1.881, "band_gap_eV": 3.52, "least_direct_gap_eV": 3.54, "magnetic_order": "none"}, "measured": ["Measured at 293 K: a = 5.395 Å, b = 12.944 Å, c = 8.527 Å and β = 124.87° (Nguyen and Halasyamani, Inorganic Chemistry, 2012; COD 4330276). The relaxed volume is 4.0% larger. In the measured cell, the relaxed fractional coordinates put every atom within 0.08 Å of its measured place."], "notes_on_the_results": {"notes": ["Relaxed Li₂WO₃(TeO₃): space group P2_1/c, 40 atoms in the primitive cell, 12.71 Å³ per atom, 5.51 g/cm³", "Neighbours: Li1 has 5 O (4 at 1.94 to 2.13 and 1 at 2.79 Å) [1 more O at 3.06 Å]. Li2 has 5 O at 1.97 to 2.28 Å. W has 6 O (3 at 1.78 to 1.82 and 3 at 2.10 to 2.34 Å) [WO₆ octahedron, uneven bonds, angles 76 to 103°]. Te has 3 O (1 at 1.90, 1 at 1.95 and 1 at 1.97 Å) [TeO₃ trigonal pyramid]. O1 has 1 W at 1.82 Å and 2 Li at 1.95 and 2.28 Å. O2 has 1 Te at 1.97 Å, 1 W at 2.10 Å and 1 Li at 2.21 Å. O3 has 1 Te at 1.90 Å, 2 Li at 2.15 and 2.79 Å and 1 W at 2.34 Å. O4 has 1 W at 1.78 Å and 2 Li at 1.97 and 1.99 Å. O5 has 1 W at 1.78 Å and 1 Li at 1.94 Å. O6 has 1 Te at 1.95 Å, 2 Li at 2.13 and 2.16 Å and 1 W at 2.16 Å. The shortest Li–Li distance is 2.95 Å and Li–W 3.16 Å.", "Formation energy: −1.881 eV per atom, from bcc Li (space group Im-3m), bcc W (space group Im-3m), trigonal Te (space group P3_121) and O₂ molecules.", "Magnetism: no moments survive from a start with parallel spins.", "Band gap (PBE): 3.52 eV, indirect, from Γ to a point near k = (0.02, 0, −0.3). At their nearest, the two edges' k-points lie 0.25 Å⁻¹ apart. The least direct gap is 3.54 eV, at Γ. Here k is in the reciprocal axes of the conventional cell."]}, "run_times": {"this_calculation": ["The learned potential PET-MAD, first guess at the structure, which DFT may not use (40 atoms): 13 s on 4 vCPUs (Intel Xeon).", "VASP, PBE single point, 2 runs (40 atoms): 2.9 min (12 k-points, spin-polarised, light settings) and 5.2 min (48 k-points) on 32 vCPUs (AMD EPYC).", "The learned potential PET-OMat, finite-difference Hessian to precondition DFT's relaxation (40 atoms): 19 s on 4 vCPUs (Intel Xeon).", "VASP, PBE relaxation (40 atoms, 12 k-points, 7 steps): 12 min on 32 vCPUs (AMD EPYC).", "VASP, PBE single point with band energies (40 atoms, 20 k-points, bands at 104 k-points): 20 min on 32 vCPUs (AMD EPYC).", "Together these used 22 vCPU-hours."]}}